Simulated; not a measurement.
{"formula": "VMo2CoP4", "space_group": "P-3m1", "property": "electric field gradients and quadrupole couplings", "method": {"name": "r²SCAN", "program": "dft", "known_error": "In our tests on 74 crystals, none a known magnet or with a U, 83 quadrupole couplings lay typically 10% from the measured ones, but small ones can be far off, and in four salts with nearly degenerate d orbitals Fe's Mössbauer splittings were mostly 1.6 to 3 times too large."}, "notes": ["The gradients are for atoms at rest. Vzz is the tensor's principal value of largest size. A coupling is the size of eQVzz/h, for the isotope's tabulated quadrupole moment Q (Stone, IAEA, INDC(NDS)-0833, 2021). A site's number counts its element's sites in the structure's order.", "The gradients are those of the magnetic state, whose order, uneven filling of the orbitals or slight distortion can give a site a gradient or an asymmetry that the structure's symmetry forbids. Where it makes a site's atoms differ, the largest is given. An NQR line leaves out the hyperfine field of that order, which would split it.", "The remaining notes are on the crystal's structure and ground state.", "r²SCAN puts the magnetic metals Cr, Fe and Co too low in energy beside many of their compounds, so one that has been made can seem unstable, most of all where that element is among its competing phases.", "r²SCAN can give a metal moments that are too large, or that the real one lacks, and can choose the wrong order."], "caution": "Some of these results are doubtful; see the notes after them.", "structure": {"cell": {"a": 3.259, "c": 11.813}, "sites": [["V", "1a", 0, 0, 0], ["Mo", "2c", 0, 0, 0.2641], ["Co", "1b", 0, 0, 0.5], ["P", "2d", "1/3", "2/3", 0.1287], ["P", "2d", "1/3", "2/3", 0.3965]], "relaxed_in": "r²SCAN", "starting_structure": "a calculated one from the Open Quantum Materials Database"}, "values": {"sites": {"V": {"Vzz_1e21_V_per_m2": -1.54, "asymmetry": 0.1, "Vzz_axis": "at 62° to its shortest bond (to P)", "isotope": "51V", "quadrupole_coupling_size_MHz": 1.94, "highest_NQR_line_MHz": 0.415}, "Mo": {"Vzz_1e21_V_per_m2": -3.99, "asymmetry": 0.01, "isotope": "95Mo", "quadrupole_coupling_size_MHz": 2.12, "highest_NQR_line_MHz": 0.637}, "Co": {"Vzz_1e21_V_per_m2": 0.43, "asymmetry": 0.29, "isotope": "59Co", "quadrupole_coupling_size_MHz": 4.33, "highest_NQR_line_MHz": 0.919}, "P1": {"Vzz_1e21_V_per_m2": -1.06, "asymmetry": 0.25}, "P2": {"Vzz_1e21_V_per_m2": 1.14, "asymmetry": 0.02}}}, "ground_state": {"method": "r²SCAN", "program": "dft", "energy_above_hull_meV_per_atom": 14, "magnetic_order": "antiferromagnetic"}, "notes_on_the_results": {"notes": ["By Löwdin's projections, V's d orbitals hold 4.09 electrons, and dxy + dx²−y² − (dxz + dyz)/2 − dz² is −0.01, with z along the axis of Vzz. These counts move charge from anions to cations, so they compare only between sites with like neighbours, and to about 0.03 electron. A positive imbalance makes Vzz more positive, but uneven p orbitals, which aren't counted, often outweigh it.", "At Mo, Co, P1 and P2, a coarser mesh of k-points may change the gradient by up to a quarter, or by 0.04 × 10²¹ V/m² where it is small."]}, "run_times": {"this_property": ["r²SCAN single point with electric field gradients, 2 runs (16 atoms, spin-polarised): 88 s (396 k-points) and 3.0 min (840 k-points) on 16 vCPUs (AMD EPYC).", "r²SCAN single point (16 atoms, 486 k-points, spin-polarised): 1.7 min on 16 vCPUs (AMD EPYC).", "Together these used 98 vCPU-minutes."]}}